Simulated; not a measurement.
{"formula": "Sc2Rh4Pt2B", "space_group": "I4/mmm", "property": "plasma frequency and Fermi velocity", "method": {"name": "r²SCAN", "program": "The DFT code and BoltzTraP2 26.3.1", "known_error": "In our tests on 28 metals, its plasma frequencies missed the measured ones by 13% in the median and were mostly too high, most of all in the magnets Fe and FeSn, at 1.7 and 2.6 times the measured."}, "notes": ["BoltzTraP2 interpolated the bands from 150 irreducible k-points. The sums over the Fermi surface are at 300 K, without spin–orbit coupling. The plasma frequency is Drude's, unscreened. All electrons are taken to have one mean free path λ, which isn't calculated. Correlations that make electrons heavier are left out."], "structure": {"cell": {"a": 5.69, "c": 7.975}, "sites": [["Sc", "4d", 0, 0.5, 0.25], ["Rh", "8h", 0.2566, 0.2566, 0], ["Pt", "4e", 0, 0, 0.2601], ["B", "2a", 0, 0, 0]], "relaxed_in": "r²SCAN", "starting_structure": "a calculated one from the Alexandria database"}, "values": {"plasma_frequency_eV": 4.65, "rms_fermi_velocity_1e5_m_per_s": 4.06, "resistivity_times_mean_free_path_1e-16_ohm_m2": 9.78, "lowest_plasma_frequency_eV": 4.52, "highest_plasma_frequency_eV": 4.72, "resistivity_times_mean_free_path_along_best_axis_1e-16_ohm_m2": 9.48, "resistivity_times_mean_free_path_along_worst_axis_1e-16_ohm_m2": 10.5}, "ground_state": {"method": "r²SCAN", "program": "dft", "energy_above_hull_meV_per_atom": 0, "magnetic_order": "none"}, "notes_on_the_results": {"notes": ["The plasma frequency is 4.72 eV in the ab plane and 4.52 along c, with a root mean square of 4.65. On their own k-mesh, these sums have 0.72 states per eV and atom at the Fermi level.", "The resistivity times λ is 9.48 × 10⁻¹⁶ Ω m² in the ab plane and 10.5 along c, with a harmonic mean of 9.78."]}, "run_times": {"this_property": ["r²SCAN single point with band energies, 2 runs (9 atoms, 7×7×7 k-mesh): 12 s (bands at 59 k-points) and 22 s (bands at 150 k-points) on 4 vCPUs (AMD EPYC).", "r²SCAN single point with band energies (9 atoms, 7×7×7 k-mesh, bands at 320 k-points): 12 s on 16 vCPUs (AMD EPYC).", "BoltzTraP2, band interpolation and Boltzmann transport, 2 runs (9 atoms, 9 bands): 7 s (59 irreducible k-points) and 8 s (150 irreducible k-points) on 4 vCPUs (AMD EPYC).", "Together these used 6.5 vCPU-minutes."]}}